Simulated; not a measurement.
{"formula": "La5IrS4", "space_group": "I4/m", "property": "Mössbauer parameters", "of": {"nucleus": "193Ir"}, "method": {"name": "r²SCAN+rVV10", "program": "dft", "known_error": "These runs use's own PAW data, which differ from the ground state's."}, "notes": ["Spin–orbit coupling is left out, which can move the gradients at and beside Ir. In our tests it moved some heavy elements' by next to nothing, and Bi's in Bi₂Se₃ by over half."], "caution": "The crystal's structure or ground state is in some doubt; see the notes after the results.", "structure": {"cell": {"a": 9.303, "c": 5.975}, "sites": [["La", "2a", 0, 0, 0], ["La", "8h", 0.209, 0.402, 0], ["Ir", "2b", 0, 0, 0.5], ["S", "8h", 0.0964, 0.6958, 0]], "relaxed_in": "r²SCAN+rVV10", "starting_structure": "a guess, made by putting other elements into another crystal's structure, and relaxing or resizing it with learned potentials"}, "values": {"sites": {"Ir": {"isomer_shift_mm_per_s": 3.68, "quadrupole_splitting_mm_per_s": -5.49, "Vzz_1e21_V_per_m2": -35.6, "asymmetry": 0, "Vzz_axis": "along c (towards a neighbouring La)"}}}, "ground_state": {"method": "r²SCAN+rVV10", "program": "dft", "energy_above_hull_meV_per_atom": 23, "magnetic_order": "none"}, "notes_on_the_results": {"notes": ["The parameters are for atoms at rest. Velocities are for the γ ray of 73 keV. The splitting has the sign of eQVzz, for the ground level's tabulated quadrupole moment Q of +751 mb (Stone, IAEA, INDC(NDS)-0833, 2021).", "By Löwdin's projections in the DFT code, Ir's d orbitals hold 8.10 electrons, and dxy + dx²−y² − (dxz + dyz)/2 − dz² is −0.02, with z along the axis of Vzz. These counts move charge from anions to cations, so they compare only between sites with like neighbours, and to about 0.03 electron. A positive imbalance makes Vzz more positive, but uneven p orbitals, which aren't counted, often outweigh it.", "The isomer shift is against Ir metal, from the density at the nucleus by a straight line that is fitted to the measured shifts of 7 sites. So few sites make the known error itself unsure, and five of them are complex ions, which we calculated in salts of our own choice.", "The remaining notes are on the crystal's structure and ground state.", "Learned potentials relaxed some other structures of this formula and put them higher, and DFT didn't calculate them, so one may still be lower."]}, "run_times": {"this_property": ["r²SCAN+rVV10 single point with electric field gradients (10 atoms, 2,048 k-points): 3.3 min on 4 vCPUs (Intel Xeon).", "r²SCAN+rVV10 single point with electric field gradients on a coarser k-mesh as a check (10 atoms, 768 k-points): 2.1 min on 4 vCPUs (Intel Xeon).", "r²SCAN+rVV10 single point (10 atoms, 360 k-points): 17 s on 16 vCPUs (Intel Xeon).", "Together these used 26 vCPU-minutes."]}}